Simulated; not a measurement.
{"formula": "LiWP2O7", "space_group": "P2_1", "property": "refractive index and optical absorption", "method": {"name": "r²SCAN+U by independent particles, moved to HSE06's gap, without excitons, local fields, phonons or spin–orbit coupling", "program": "dft", "known_error": "We have no test on magnets, and in our tests on 54 other crystals with direct gaps over 1.2 eV, it missed the refractive index measured below the gap by 3% on average."}, "notes": ["In a magnet one shift for all transitions is crude, and those within an ion's own shell, which colour many such crystals, are missing. If p, d or f levels of W form a band edge, spin–orbit coupling mixes them, which can brighten a weak or forbidden transition, though not one that parity forbids, and can shrink the spread between polarisations.", "Spin–orbit coupling, which is left out, may change the gap and this spectrum.", "The onsets share the error of HSE06's gap. In our one test on a magnet of a 4d or 5d metal HSE06's gap was about 2 eV wider than the measured one, and in 44 magnetic insulators of 3d metals it missed by 0.7 eV on average.", "The remaining notes are on the crystal's structure and ground state.", "The gap in r²SCAN+U may be too narrow, but a U on Mo or W can also open a gap in a crystal that is really a metal.", "The magnetic orders were compared without spin–orbit coupling, which is strong on W, and can change which is lowest.", "r²SCAN+U can choose the wrong magnetic order, or give one to a crystal that really has none."], "caution": "Some of these results are doubtful; see the notes after them.", "values": {"refractive_index_at_long_wavelengths": 1.69, "electronic_permittivity": 2.86, "refractive_index_at_589_nm": 1.71, "refractive_index_at_589_nm_by_polarisation": {"at 44° from c": 1.7, "at 25° from a": 1.72, "along b": 1.72}, "birefringence_at_long_wavelengths": 0.021, "birefringence_at_589_nm": 0.023, "abbe_number": 52, "onset_of_direct_absorption_at_1_per_μm_eV": 4.64, "onset_above_band_gap_eV": 1.25, "onset_of_direct_absorption_at_10_per_μm_eV": 6.99, "direct_absorption_at_589_nm_per_μm": 0, "efficiency_of_an_ideal_solar_cell_0.5_μm_thick_by_direct_absorption_percent": 0.0}, "structure": {"cell": {"a": 4.905, "b": 8.5, "c": 7.057, "beta": 108.72}, "sites": [["Li", "2a", 0.1862, 0, 0.1676], ["W", "2a", 0.2094, 0.3543, 0.2246], ["P", "2a", 0.2096, 0.0683, 0.5798], ["P", "2a", 0.4045, 0.6766, 0.0346], ["O", "2a", 0.0544, 0.5382, 0.3607], ["O", "2a", 0.1389, 0.1505, 0.3787], ["O", "2a", 0.2093, 0.8204, 0.9956], ["O", "2a", 0.2353, 0.5235, 0.01], ["O", "2a", 0.3832, 0.9202, 0.5816], ["O", "2a", 0.3929, 0.1733, 0.0892], ["O", "2a", 0.4074, 0.1947, 0.7356]], "relaxed_in": "r²SCAN+U (U = 3 eV on W)", "starting_structure": "a calculated one from the Alexandria database"}, "ground_state": {"method": "r²SCAN+U", "program": "dft", "energy_above_hull_meV_per_atom": 6, "magnetic_order": "ferromagnetic", "kind_of_order_is_decided_in_this_method": false}, "notes_on_the_results": {"notes": ["Every transition is moved down by 0.12 eV, which makes the least direct gap 3.70 eV, as in HSE06. The band gap in HSE06 is 3.39 eV, and without a phonon or the flip of a spin nothing is absorbed between the two.", "The transition across r²SCAN+U's least direct gap, at Γ, is forbidden or nearly so: its Kane energy 2|p|²/m is under 0.01 eV. No transition at that point up to 3.0 eV higher has a mean Kane energy of 1 eV.", "Direct absorption that is under 1 per μm, but can still matter in a thick piece, begins at the least direct gap of 3.70 eV.", "Some polarisation reaches 1 per μm at 4.55 eV, and at 5.13 eV all of them do, a spread of 0.58 eV. The first polarisation lies at 24° from c and the last at 53° from c, 77° apart. In between, the strongest absorption falls back to 1.6 per μm, at 4.96 eV.", "Up to 11 eV, the mean ε₂, smoothed by 0.1 eV, has a peak of 0.18 at 5.3 eV.", "HSE06 can hold up moments and open a false gap in a compound of a 4d or 5d metal that is really a metal, as many ruthenates and molybdates are.", "The remaining notes are on the crystal's structure and ground state.", "The lowest calculated mixture of competing phases rests on the fitted energy of W, with which that metal's compounds are usually off by 0.1 eV for each of its atoms, and seldom by over 0.3. Alloys and other metal-rich compounds of W are left out in r²SCAN+U, and one of them might lower the mixture.", "The magnetic order is undecided, since the lowest states are too close to rank with confidence.", "The gap depends on the order: in r²SCAN+U and on the same k-points, another state, with opposed spins and no net moment, has a gap that is 0.20 eV wider."]}, "run_times": {"this_property": ["HSE06 single point with band energies (22 atoms, 24 k-points, bands at 5 k-points, spin-polarised): 80 s on 16 vCPUs (Intel Xeon).", "PBEsol+U single point (22 atoms, 12 k-points, spin-polarised): 14 s on 4 vCPUs (Intel Xeon).", "HSE06 single point (22 atoms, 24 k-points, spin-polarised): 39 s on 16 vCPUs (Intel Xeon).", "r²SCAN+U single point with independent-particle optics (22 atoms, 144 k-points, 144 bands, k·p interpolation between the k-points, spin-polarised): 4.4 min on 16 vCPUs (Intel Xeon).", "r²SCAN+U single point with independent-particle optics (22 atoms, 144 k-points, 1 k-point for the optics, 47 empty bands, spin-polarised): 89 s on 16 vCPUs (Intel Xeon).", "Together these used 2.1 vCPU-hours."]}}